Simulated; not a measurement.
{"material": "amorphous SiO₂/largely crystalline HfO₂ with an oxide layer of 50% Ta and 50% V", "family": "dipole layers between amorphous silica and largely crystalline hafnia", "design": {"dopant": "Ta", "codopant": "V", "share": 50}, "added_cations_1e14_per_cm2": {"Ta": 3.63, "V": 3.63}, "method": "Learned potentials made this structure. NEP89 quenched the two films, and PET-MAD relaxed them, and then, with every mass set to 25 u, melted the middle of the stack at 5000 K, held it at 3200 K for 4.5 ps, cooled it to 1400 K in 9 ps and then to 100 K, and relaxed it. r²SCAN at 500 eV (PAW, Γ point, dipole correction) then relaxed it for up to 12 steps, towards 0.12 eV/Å. Atoms tagged 0 stayed where the potentials put them, and those tagged 2 moved as one body. The undoped stacks' and crystalline oxides' values were calculated beforehand in the DFT code, with the same PAW files. A threshold shift is the vacuum step of a blank, which is the same stack with a layer of HfO₂, less this stack's.", "check_against_measurements": "This method missed its check: for six elements, differences between mean shifts were 0.32 V off, where 0.25 was allowed and predicting no change gives 0.44. That supports a large change's direction, and not its size. The other quantities are unchecked. No measured shift was compared for V.", "limits": "There is no silicon channel, gate metal or fixed charge, and the layer was put at the interface by hand. The potentials have no explicit long-range electrostatics. PET-MAD's energies favour large dipoles more than r²SCAN's do, so it probably exaggerates differences between layers. The slab's free faces can set its gap. The melt's height is fixed by an assumed volume for each oxide, which the added thickness mostly repeats.", "note": "This is one small glass. Its step scatters from glass to glass by 0.6 to 1.2 V, depending on the layer, so only the mean of many is a prediction. A state's shares are as the DFT code divides it among the atoms, and another division would give other shares.", "zero_of_the_shifts": "The blank only adds HfO₂ to HfO₂, which should shift nothing, yet its vacuum step lies 0.26 ± 0.05 V from that of the stack with no layer, for an unknown cause. So the zero of these shifts is unsure by about that much, and those from the blank were mostly more negative than the measured ones.", "threshold_shift_of_all_cells_V": {"mean": -0.324, "standard_error": 0.056, "cells": 124, "mean_from_the_stack_with_no_layer": -0.07}, "r2SCAN": {"vacuum_step_hafnia_less_silica_eV": -1.781, "slab_gap_eV": 1.856, "highest_filled_state_shares": {"O": 0.94, "Si": 0.0, "Hf": 0.02, "Ta": 0.02, "V": 0.02}, "lowest_empty_state_shares": {"O": 0.22, "Si": 0.0, "Hf": 0.03, "Ta": 0.0, "V": 0.75}, "threshold_shift_V": 0.101, "largest_force_left_eV_per_angstrom": 0.566, "dopants": {"Ta": {"effective_coordination_number": 4.88, "oxygen_bond_angstrom": 1.927, "share_of_its_oxygens_on_Si": 0.35, "share_of_its_oxygens_on_Hf": 0.5}, "V": {"effective_coordination_number": 4.28, "oxygen_bond_angstrom": 1.742, "share_of_its_oxygens_on_Si": 0.18, "share_of_its_oxygens_on_Hf": 0.53}}, "Si_O_Si_bridges": 43, "oxygens_on_one_Si": 10, "O_O_bonds": 0}, "structure_from_the_learned_potentials": {"cell_angstrom": [10.5, 10.5, 30.0], "elements": "O O Si O O Si O Si Si O O O Si O O O O O O O O O O Si O O O O O Si Si O Si Si O O O O Si O O O O Si Si O Si Si Si O O Si Si O Si O O O Si O O O Si O Si O O Si O O O Si O O Hf O O O Hf O Hf O O O O O O Hf O O Hf O O O O O Hf O Hf O Hf O Hf O Hf Hf O Hf Hf Hf O Hf O O Hf O O Hf O Hf O Hf O O O O O O O O Hf Hf O Hf O O O O Hf O Hf O O O O O O Ta Ta O O O O Ta O O O O O O O O O V O Ta V O V O O V", "tags": "1011100100000111101111000110011001011110001000101000001011010010000110101212212112111221121111211222112222122221212121221122122111121112222112121111111111111111111111111111", "positions_angstrom": [[6.426, 7.196, 11.259], [4.267, 9.809, 8.831], [1.952, 2.717, 10.645], [10.186, 5.214, 12.077], [0.509, 2.758, 11.464], [1.011, 0.326, 6.784], [6.202, 9.382, 6.911], [6.599, 10.371, 11.681], [4.406, 6.244, 7.253], [1.91, 1.123, 5.683], [3.037, 5.492, 7.644], [6.726, 3.792, 5.223], [10.164, 8.204, 6.671], [1.268, 6.749, 9.903], [3.495, 1.665, 16.676], [9.536, 0.22, 17.375], [8.409, 3.155, 11.582], [7.624, 4.59, 7.642], [2.165, 9.216, 10.431], [6.696, 0.541, 13.149], [3.025, 3.156, 11.796], [2.483, 1.254, 10.099], [8.337, 10.475, 7.902], [10.288, 6.881, 9.213], [7.386, 8.302, 8.95], [1.896, 3.788, 9.403], [7.836, 9.371, 11.292], [5.408, 3.419, 7.505], [9.9, 5.67, 8.207], [10.13, 7.434, 15.713], [4.621, 6.4, 14.796], [10.489, 1.35, 7.49], [3.357, 1.663, 6.209], [2.1, 7.688, 10.967], [8.288, 2.269, 6.57], [1.982, 5.295, 13.245], [3.678, 7.292, 11.229], [1.177, 7.537, 12.304], [7.698, 7.944, 10.495], [9.252, 4.658, 5.719], [2.946, 2.609, 7.49], [0.332, 9.541, 6.058], [5.245, 9.442, 11.705], [2.288, 4.052, 7.819], [7.985, 3.82, 6.251], [8.599, 2.178, 9.206], [7.546, 2.525, 10.385], [4.647, 9.438, 7.29], [2.748, 10.304, 9.386], [0.233, 6.815, 6.036], [1.908, 10.267, 8.008], [6.268, 4.406, 8.494], [8.918, 1.454, 7.808], [4.84, 5.424, 5.887], [0.646, 6.16, 13.014], [10.433, 8.205, 8.286], [10.33, 6.537, 14.376], [6.514, 3.704, 9.91], [7.622, 9.087, 7.565], [9.103, 7.117, 10.349], [4.16, 0.255, 6.437], [5.475, 5.844, 8.462], [9.822, 3.625, 12.231], [4.175, 7.852, 7.043], [10.364, 5.351, 6.675], [8.543, 8.26, 6.512], [1.026, 4.237, 6.818], [5.049, 7.821, 11.965], [4.847, 7.498, 13.575], [4.233, 2.712, 5.293], [6.669, 1.192, 10.723], [5.255, 3.833, 5.908], [4.56, 4.997, 13.993], [6.823, 0.713, 24.716], [7.303, 2.542, 20.654], [6.826, 4.212, 24.726], [1.572, 0.711, 24.717], [3.13, 7.781, 20.825], [2.867, 9.453, 24.348], [0.566, 0.762, 21.063], [7.201, 5.831, 20.552], [9.593, 2.461, 22.957], [8.841, 2.511, 19.159], [0.65, 9.4, 19.194], [5.694, 0.745, 21.218], [9.264, 7.713, 24.769], [6.871, 5.959, 22.765], [2.024, 2.472, 20.621], [8.429, 4.296, 20.815], [6.868, 9.463, 22.759], [2.158, 6.017, 20.726], [0.651, 4.484, 17.399], [3.149, 4.29, 20.415], [5.77, 7.683, 20.959], [6.872, 2.469, 22.763], [0.791, 7.098, 16.791], [9.996, 4.201, 19.189], [1.62, 5.957, 22.765], [2.87, 2.457, 24.35], [6.824, 7.714, 24.718], [7.247, 9.407, 20.657], [5.455, 3.494, 16.976], [8.119, 9.459, 24.343], [4.34, 9.455, 22.957], [0.206, 0.711, 23.243], [8.12, 2.459, 24.347], [6.33, 5.191, 18.742], [8.12, 5.96, 24.35], [2.868, 5.955, 24.352], [0.205, 7.71, 23.244], [4.013, 7.707, 24.775], [4.767, 3.832, 18.876], [4.018, 4.205, 24.777], [4.432, 2.419, 14.182], [5.454, 7.707, 23.247], [0.541, 7.72, 21.163], [4.342, 5.957, 22.964], [1.635, 2.654, 16.81], [1.572, 7.707, 24.72], [0.209, 4.21, 23.247], [5.823, 4.185, 21.032], [1.957, 9.497, 20.682], [9.264, 0.707, 24.768], [9.591, 9.461, 22.951], [5.807, 9.87, 19.275], [4.012, 0.702, 24.77], [1.622, 2.467, 22.763], [0.601, 4.128, 20.944], [3.155, 0.706, 21.133], [3.466, 9.772, 19.21], [4.669, 8.081, 19.297], [5.459, 4.209, 23.251], [7.264, 2.448, 15.228], [9.779, 0.64, 19.389], [7.382, 8.946, 14.627], [4.345, 2.46, 22.963], [1.618, 9.458, 22.761], [9.268, 4.208, 24.771], [5.454, 0.707, 23.245], [8.772, 5.981, 18.879], [9.863, 7.72, 19.515], [1.575, 4.21, 24.725], [8.325, 7.573, 20.892], [9.592, 5.96, 22.961], [6.027, 0.323, 15.95], [5.923, 2.143, 19.236], [8.672, 9.359, 19.241], [7.216, 6.252, 17.154], [2.169, 5.863, 17.341], [8.265, 0.707, 20.861], [9.879, 2.543, 16.322], [9.553, 3.478, 13.836], [0.893, 2.28, 18.909], [5.111, 2.032, 15.881], [1.215, 0.824, 15.877], [8.996, 0.567, 14.65], [5.933, 6.394, 15.779], [3.296, 6.424, 15.806], [6.327, 7.585, 18.192], [0.927, 6.15, 19.182], [3.57, 2.073, 19.254], [8.146, 4.674, 16.355], [3.438, 6.541, 18.625], [7.278, 0.018, 14.706], [10.404, 8.982, 15.357], [3.157, 3.797, 13.587], [10.191, 0.142, 15.855], [3.042, 4.147, 17.615], [8.693, 3.305, 15.405], [8.689, 7.29, 16.477], [2.004, 3.373, 14.983], [4.551, 0.703, 19.855]]}, "structure_after_r2SCAN": {"cell_angstrom": [10.5, 10.5, 30.0], "elements": "O O Si O O Si O Si Si O O O Si O O O O O O O O O O Si O O O O O Si Si O Si Si O O O O Si O O O O Si Si O Si Si Si O O Si Si O Si O O O Si O O O Si O Si O O Si O O O Si O O Hf O O O Hf O Hf O O O O O O Hf O O Hf O O O O O Hf O Hf O Hf O Hf O Hf Hf O Hf Hf Hf O Hf O O Hf O O Hf O Hf O Hf O O O O O O O O Hf Hf O Hf O O O O Hf O Hf O O O O O O Ta Ta O O O O Ta O O O O O O O O O V O Ta V O V O O V", "tags": "1011100100000111101111000110011001011110001000101000001011010010000110101212212112111221121111211222112222122221212121221122122111121112222112121111111111111111111111111111", "positions_angstrom": [[6.522, 7.215, 11.206], [4.267, 9.809, 8.831], [2.159, 2.678, 10.564], [10.514, 5.143, 12.096], [0.727, 2.672, 11.352], [1.011, 0.326, 6.784], [6.202, 9.382, 6.911], [6.786, 10.396, 11.688], [4.406, 6.244, 7.253], [1.91, 1.123, 5.683], [3.037, 5.492, 7.644], [6.726, 3.792, 5.223], [10.164, 8.204, 6.671], [1.298, 6.764, 9.874], [4.105, 1.431, 16.3], [10.895, -0.014, 17.067], [8.61, 3.275, 11.512], [7.624, 4.59, 7.642], [2.166, 9.213, 10.42], [7.108, 0.393, 13.194], [3.37, 2.987, 11.605], [2.589, 1.225, 10.012], [8.337, 10.475, 7.902], [10.288, 6.881, 9.213], [7.386, 8.302, 8.95], [1.998, 3.818, 9.41], [7.982, 9.396, 11.206], [5.408, 3.419, 7.505], [9.9, 5.67, 8.207], [10.937, 7.198, 15.649], [5.164, 6.296, 14.515], [10.489, 1.35, 7.49], [3.357, 1.663, 6.209], [2.201, 7.674, 10.91], [8.288, 2.269, 6.57], [2.535, 5.169, 12.859], [3.812, 7.38, 11.126], [1.42, 7.448, 12.316], [7.777, 7.958, 10.465], [9.252, 4.658, 5.719], [2.946, 2.609, 7.49], [0.332, 9.541, 6.058], [5.404, 9.518, 11.684], [2.288, 4.052, 7.819], [7.985, 3.82, 6.251], [8.599, 2.178, 9.206], [7.632, 2.605, 10.414], [4.647, 9.438, 7.29], [2.765, 10.27, 9.361], [0.233, 6.815, 6.036], [1.908, 10.267, 8.008], [6.268, 4.406, 8.494], [8.918, 1.454, 7.808], [4.84, 5.424, 5.887], [1.151, 5.966, 12.942], [10.433, 8.205, 8.286], [11.184, 6.119, 14.486], [6.555, 3.742, 9.93], [7.622, 9.087, 7.565], [9.144, 7.083, 10.362], [4.16, 0.255, 6.437], [5.475, 5.844, 8.462], [10.096, 3.571, 12.098], [4.175, 7.852, 7.043], [10.364, 5.351, 6.675], [8.543, 8.26, 6.512], [1.026, 4.237, 6.818], [5.176, 7.891, 11.872], [5.102, 7.563, 13.48], [4.233, 2.712, 5.293], [6.781, 1.289, 10.854], [5.255, 3.833, 5.908], [5.176, 5.001, 13.528], [8.051, 0.409, 24.379], [8.384, 2.19, 20.309], [8.054, 3.908, 24.389], [2.8, 0.407, 24.38], [4.321, 7.539, 20.612], [4.096, 9.149, 24.011], [1.756, 0.477, 20.722], [8.322, 5.552, 20.181], [10.821, 2.157, 22.62], [9.876, 2.167, 18.857], [1.754, 9.12, 18.907], [6.875, 0.558, 20.882], [10.493, 7.409, 24.432], [8.099, 5.655, 22.428], [3.11, 2.204, 20.282], [9.512, 3.966, 20.515], [8.096, 9.159, 22.422], [3.315, 5.79, 20.399], [1.431, 4.245, 17.056], [4.264, 4.015, 20.144], [6.945, 7.342, 20.596], [8.1, 2.165, 22.426], [1.373, 6.969, 16.957], [10.996, 3.903, 18.985], [2.848, 5.653, 22.428], [4.098, 2.153, 24.014], [8.052, 7.41, 24.381], [8.413, 9.058, 20.304], [6.134, 3.243, 16.671], [9.347, 9.155, 24.006], [5.568, 9.151, 22.62], [1.434, 0.407, 22.906], [9.348, 2.155, 24.01], [7.245, 5.025, 18.388], [9.348, 5.656, 24.013], [4.097, 5.651, 24.015], [1.433, 7.406, 22.907], [5.241, 7.403, 24.438], [5.763, 3.561, 18.648], [5.246, 3.901, 24.44], [5.097, 2.378, 13.9], [6.682, 7.403, 22.91], [1.743, 7.414, 20.785], [5.57, 5.653, 22.627], [2.295, 2.382, 16.443], [2.8, 7.403, 24.383], [1.437, 3.906, 22.91], [6.952, 3.869, 20.67], [3.086, 9.214, 20.352], [10.492, 0.403, 24.431], [10.819, 9.157, 22.614], [6.875, 9.577, 19.049], [5.24, 0.398, 24.433], [2.85, 2.163, 22.426], [1.704, 3.753, 20.693], [4.355, 0.432, 20.836], [4.532, 9.516, 18.875], [5.692, 7.821, 19.013], [6.687, 3.905, 22.914], [7.905, 2.106, 15.13], [10.9, 0.33, 19.091], [7.787, 8.611, 14.397], [5.573, 2.156, 22.626], [2.846, 9.154, 22.424], [10.496, 3.904, 24.434], [6.682, 0.403, 22.908], [9.803, 5.651, 18.62], [10.999, 7.4, 19.094], [2.803, 3.906, 24.388], [9.495, 7.279, 20.54], [10.82, 5.656, 22.624], [6.572, 0.045, 15.846], [6.96, 1.86, 18.879], [9.768, 9.046, 18.819], [7.9, 6.062, 16.707], [2.964, 5.536, 17.138], [9.418, 0.352, 20.545], [10.572, 2.313, 16.128], [10.03, 3.191, 13.67], [1.908, 2.037, 18.584], [5.758, 1.812, 15.565], [1.868, 0.818, 14.989], [9.551, 0.132, 14.603], [6.54, 6.203, 15.418], [3.905, 6.213, 15.567], [7.215, 7.43, 17.777], [1.927, 5.67, 18.983], [4.612, 1.777, 18.9], [8.818, 4.444, 16.059], [4.292, 6.353, 18.38], [7.803, -0.329, 14.625], [11.346, 8.653, 15.061], [3.78, 3.736, 13.299], [11.064, -0.154, 15.417], [3.842, 3.926, 17.465], [9.321, 2.999, 15.254], [9.39, 7.11, 16.14], [2.763, 3.432, 14.806], [5.658, 0.448, 19.563]]}, "run_times": ["melt and quench of 2 cells with the learned potential PET-MAD, 64 runs (172 atoms): 1,992 to 7,139 s each on 4 vCPUs (AMD EPYC, Intel Xeon).", "r²SCAN relaxation, 128 runs (172 atoms): 123 to 1,000 s each on 16 vCPUs (AMD EPYC, Intel Xeon).", "HSE06 single point, 4 runs (172 atoms): 624 to 1,039 s each on 16 vCPUs (AMD EPYC, Intel Xeon)."]}